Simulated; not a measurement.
{"formula": "FeTe", "space_group": "P4/nmm", "property": "relaxed structure and ground state", "method": {"name": "revPBE+D3", "program": "dft", "in_general": "The crystal is relaxed with density functional theory in a plane-wave PAW code, using revPBE+D3, with spin. That is revPBE, a GGA functional, with the D3(BJ) correction for dispersion forces. DFT starts from a learned potential's guess (PET-MAD or PET-OMat) where that lies near the starting structure, and from the starting structure too where the guess goes far. A few collinear magnetic orders are tried wherever a moment survives, and the relaxation keeps the starting symmetry unless such an order lowers it. All this is at 0 K, for perfectly ordered crystals, without zero-point energy, spin–orbit coupling or a Hubbard U.", "caveats": ["The ground state's runs didn't search the filling of the open d or f shell, so a state of lower energy, perhaps with a gap, may have been missed.", "Real crystals have extra Fe between the layers, as in Fe₁.₀₅Te. It is left out here."]}, "values": {"volume_Å3_per_atom": 19.82, "density_g_per_cm3": 7.69, "formation_energy_eV_per_atom": -0.056, "band_gap_eV": 0.0, "magnetic_order": "ferromagnetic", "net_spin_moment_μB_per_formula_unit": 2.02, "largest_atomic_spin_moment_μB": 2.06}, "structure": {"origin_choice": 2, "cell": {"a": 3.589, "c": 6.153}, "sites": [["Fe", "2a", 0.75, 0.25, 0], ["Te", "2c", 0.25, 0.25, 0.2984]], "relaxed_in": "revPBE+D3", "starting_structure": "a calculated one from the Materials Project", "before_relaxation": {"space_group": "P4/nmm", "origin_choice": 2, "cell": {"a": 3.656, "c": 6.515}, "sites": [["Fe", "2a", 0.75, 0.25, 0], ["Te", "2c", 0.25, 0.25, 0.2797]]}}, "notes_on_the_results": {"notes": ["Relaxed FeTe: space group P4/nmm, 4 atoms in the primitive cell, 19.82 Å³ per atom, 7.69 g/cm³", "Neighbours: Fe has 4 Fe at 2.54 Å and 4 Te at 2.57 Å. Te has 4 Fe at 2.57 Å.", "The strongest bonds, judged by their lengths, form layers, and the shortest contact between those is Te–Te at 3.55 Å.", "Formation energy: −0.056 eV per atom, from ferromagnetic bcc Fe (space group Im-3m) and trigonal Te (space group P3_121).", "Magnetism: ferromagnetic, with a net moment of 2.02 μB per formula unit (μ₀M = 0.595 T). The moments within atomic spheres, whose radii are about 0.4 of each atom's shortest bond and so grow with it, are Fe 2.06, Te −0.05 μB.", "This is the lowest state found from 17 collinear starts. On the structure relaxed from parallel spins, rougher runs with fewer k-points give the states these energies in meV per Fe, by the share of Fe–Fe pairs that are opposed: parallel, 0; none at 2.53 Å and half at 6.18 Å, +19.1; none at 2.53 Å and all at 6.18 Å, +51; half at 2.53 Å and all at 6.18 Å, +62; all at 2.53 Å and all at 6.18 Å, +227. With each relaxed and with the full k-points, the best other state of short period lies 41 meV per Fe higher. An order that turns over less often, as with two layers up and two down, or unevenly, as with one spin in four, lies closer to parallel spins, at +18.1 meV per Fe with the full k-points, but isn't counted as the best other state. At least one more order whose period is longer than the shortest in its direction lies closer too, and isn't counted either. The list leaves out further states, from +74 up.", "Band gap (revPBE+D3): none, so it is a metal. The density of states at the Fermi level, averaged over about 0.1 eV, is 0.61 per eV per atom. Its spin polarisation is 27%, in favour of the majority spin."]}, "run_times": {"this_calculation": ["revPBE+D3 single point, 22 runs: from 3 s (4 atoms, 100 k-points, spin-polarised) to 24 s (16 atoms, 96 k-points, spin-polarised, light settings) on 4 vCPUs (AMD EPYC), summing to 2.8 min.", "revPBE+D3 relaxation, 5 runs: from 6 s (4 atoms, 490 k-points, 6 steps) to 21 s (8 atoms, 256 k-points, spin-polarised, 8 steps) on 4 vCPUs (AMD EPYC), summing to 52 s.", "revPBE+D3 relaxation, 9 runs (spin-polarised): from 8 s (4 atoms, 2,700 k-points, 6 steps) to 45 s (8 atoms, 2,048 k-points, 5 steps) on 16 vCPUs, summing to 3.2 min.", "revPBE+D3 single point with band energies (4 atoms, 4,096 k-points, bands at 260 k-points, spin-polarised): 9 s on 16 vCPUs (AMD EPYC).", "s-dftd3, D3 dispersion energies at several volumes (4 atoms): 2 s on 4 vCPUs (AMD EPYC).", "Together these used 69 vCPU-minutes."]}}